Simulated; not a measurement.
{"formula": "InVO4", "space_group": "Cmcm", "property": "point defect", "of": {"defect": "interstitial V"}, "method": {"name": "r²SCAN supercell at one k-point, searched from several starting structures in PBEsol, corrected for its size, and set against HSE06's band edges", "program": "VASP 6.6.1, with our DFT code for the band edges and the permittivity, and pydefect 0.10.1 for the correction", "known_error": "This sort of defect wasn't checked systematically, but donors' levels deeper than 0.1 eV were 0.4 eV from measured ones on average, and anion vacancies' 0.6 eV; formation energies were 0.5 eV off for Schottky and Frenkel pairs, nearly all in halides, and a like calculation of neutral oxygen vacancies was 0.8 eV off."}, "notes": ["Charges from +5 to −1 were calculated, in a supercell of 72 atoms whose images lie 9.6 Å apart. There, at one mean-value k-point, away from Γ, VASP relaxed 40 defect structures with PBEsol, and then, with r²SCAN, the best at each charge that the defect held. A relaxation stops, often at its first step in the second functional, once it is predicted to gain under 4 meV more in the first or 8 meV in the second, and that gain is counted. One that runs out of steps may have up to 50 meV left. The size correction (after Kumagai and Oba) uses a static permittivity of 7.9 to 10.8 by axis.", "The remaining notes are on the crystal's structure and ground state.", "In our tests on thirteen oxides of pentavalent V, the gap in r²SCAN was from 13% narrower than the measured one to 30% wider, and more often wider."], "caution": "Some of these results are doubtful; see the notes after them.", "structure": {"cell": {"a": 5.745, "b": 8.523, "c": 6.645}, "sites": [["In", "4a", 0, 0, 0], ["V", "4c", 0, 0.3599, 0.25], ["O", "8f", 0, 0.248, 0.0458], ["O", "8g", 0.2431, 0.9752, 0.25]], "relaxed_in": "r²SCAN", "starting_structure": "a measured one from the Crystallography Open Database"}, "values": {"host_band_gap_eV": 4.71, "stable_charges": null, "transition_levels": [{"charges": "+5/+4", "above_valence_band_eV": 0.93, "below_conduction_band_eV": 3.78}, {"charges": "+4/+2", "above_valence_band_eV": 2.12, "below_conduction_band_eV": 2.59}, {"charges": "+2/+1", "above_valence_band_eV": 2.56, "below_conduction_band_eV": 2.15}, {"charges": "+1/0", "above_valence_band_eV": null, "below_conduction_band_eV": null}], "formation_energy_with_fermi_level_at_valence_band_top_eV": {"+5": -8.94, "+4": -8.02, "+3": -5.58, "+2": -3.78, "+1": -1.22, "0": null}, "formation_energy_with_fermi_level_in_mid_gap_eV": 0.93, "growth_for_these_energies": {"favours_the_defect": "most", "chemical_potentials_from_elements_at_0_K_eV": {"V": -3.4}, "in_equilibrium_with": ["solid In₂O₃ from the Materials Project", "solid V₅O₉"]}, "opposite_growth": {"chemical_potentials_from_elements_at_0_K_eV": {"V": -6.31}, "in_equilibrium_with": ["O₂ gas at 1000 K and 1 bar", "solid In₂O₃ from the Materials Project"], "adds_to_formation_energy_eV": 2.91}, "unpaired_electrons": {"+5": 0, "+4": 1, "+2": 1, "+1": 4}, "capture_of_a_carrier": {"charge_before": 3, "captures": "hole", "zero_phonon_line_eV": 2.44, "relaxation_energy_eV": 1.66, "mean_phonon_energy_meV": null, "huang_rhys_factor": null, "classical_barrier_to_nonradiative_capture_eV": null, "emission_peak_if_radiative_eV": 0.77, "emission_width_at_300_K_eV": 0.77}}, "ground_state": {"method": "r²SCAN", "program": "our DFT code", "energy_above_hull_meV_per_atom": 0, "magnetic_order": "none"}, "notes_on_the_results": {"notes": ["Aligned by the mean electrostatic potential, HSE06's valence-band top lies 0.67 eV below r²SCAN's, and its conduction-band bottom 0.47 eV above r²SCAN's, whose gap is 3.57 eV with the supercell's settings. Unless it is said below, a deep level stays put while those edges move, so its depth changes by that edge's shift.", "The level (+4/+2) takes more than one electron at once (negative U), and there the charge +3 lies 0.32 eV higher. The level (+1/0) isn't given: a further electron may well be held like the one before it, but this method can't show how deeply. Whatever that state's energy, the charges +1 and −1 cross 4.42 eV above the valence-band top and 0.29 eV below the conduction-band bottom, so the donor level is at least that deep.", "At a charge of +2, with one unpaired electron and 84% of the atoms' spin on two V, it has 3 O at 1.75 to 1.86 Å, and one V atom has moved 1.5 Å away from it. At a charge of +4, with one unpaired electron and 78% of the atoms' spin on two V, it has 5 O at 1.69 to 2.02 Å, and one V atom has moved 1.7 Å away from it. At a charge of +1, with four unpaired electrons and 82% of the atoms' spin on two V, it has 6 O at 1.86 to 2.20 Å, and one V atom has moved 1.8 Å away from it. At a charge of +5, it has 5 O at 1.67 to 1.91 Å, and one V atom has moved 1.6 Å away from it. At a charge of −1, with two unpaired electrons and 64% of the atoms' spin on two V, it has 6 O at 2.05 to 2.11 Å and 1 V at 2.48 Å.", "From its element at 0 K, whatever else that would form, it costs 3.40 eV less.", "At a charge of +3 the defect can capture a hole from the valence-band top, which frees 2.44 eV. The atoms then rearrange, by 22.6 amu^½ Å in mass-weighted distance, and give 1.66 eV to phonons, so the emission peaks at 0.77 eV. Of that relaxation, 0.30 eV is the correction for the cell's size, mostly for the ions' polarisation beyond it. The motion and its forces are only those within the cell. An atom moves by 1.5 Å or more, so that distance is too long if a like site lies nearer. By the forces that set off that motion, the phonons' mean energy is 46 meV, and so the Huang–Rhys factor is 36. That makes the band 0.65 eV wide at half its height in the cold, and 0.77 eV at 300 K. The two states' parabolas cross 0.09 eV up, which is the classical barrier to capture without light. Any error in HSE06's gap passes into these energies. This capture is at the level (+4/+3), 2.44 eV above the valence-band top and 2.27 eV below the conduction-band bottom. That isn't among the levels above, since the state at a charge of +3 misses being stable by 0.32 eV where it comes nearest. In that state, with two unpaired electrons and 82% of the atoms' spin on one V, it has 4 O at 1.76 to 1.96 Å, and one V atom has moved 1.4 Å away from it. One pair of parabolas doesn't describe so long a move, so the phonons' energy, the Huang–Rhys factor and the barrier can't be trusted. This isn't the light of a transition within V's own d or f shells, which wasn't calculated. The hole is taken from its band's edge, though by this method it first traps itself in this crystal, by 0.33 eV, which would lower the zero-phonon line by as much. In our tests in GaN, this method's emission peaks were 0.15 to 0.9 eV too low.", "Where V has a partly filled d or f shell, its levels are less sure, since r²SCAN misplaces such a shell. At a charge of +5 the correction for the cell's size is 4.7 eV. It takes the charge as a point, and hasn't been tested here at so high a charge, so what rests on that state is less sure than usual.", "These further numbers aren't settled. A state at a charge of 0 isn't counted, since some of the charge is in a band. If it is counted, then by r²SCAN's own states, at +5, +4, +3, +2, +1, 0 and −1, the metastable (+1/0) lies 0.26 eV below the conduction-band bottom. A carrier in a wide orbital is counted from its band edge there, and moves with it from r²SCAN to HSE06. The energy of so spread an electron depends on the cell. At its one k-point, the perfect crystal's lowest empty level lies 0.07 eV above the conduction-band bottom.", "Whether a charge more negative than 0 is stable isn't known, since that turns on an energy that this method can't give.", "These numbers aren't settled, and are only for information. The charges that came out stable are +5, +4, +2, +1 and −1. With the Fermi level at the valence-band top, the formation energy came out at 3.24 eV or less at a charge of 0 and 7.62 eV at −1. A bound isn't a run's energy, but that of the next charge with a weakly bound carrier added. Counted from the valence-band top, the runs put the level (+1/−1) at 4.42 eV.", "O₂ is taken as no richer than at 1000 K and 1 bar, and all else is at 0 K. With the Fermi level less than 2.00 eV above the valence-band top its energy is below zero, so it would form until it had pushed the Fermi level back.", "The size correction reaches 4.7 eV, so the energy at a charge of +5, +4 and +3 is less sure. Only its likeliest places were calculated, so a lower one may have been missed. Only the nearest neighbours are listed, so longer bonds may be left out. In such a compound of V, HSE06's gap may be too wide as well as too narrow, and the levels' depths err with it. The edges' error also passes into the formation energies of charged states, and of those with a shallow or localised carrier."]}, "run_times": {"this_property": ["Our DFT code, r²SCAN single point (12 atoms, 60 k-points): 9 s on 4 vCPUs (Intel Xeon Platinum 8375C).", "Our DFT code, HSE06 single point with band energies (12 atoms, 45 k-points, bands at 1 k-point): 47 s on 16 vCPUs (Intel Xeon).", "Our DFT code, r²SCAN single point with band energies (12 atoms, 180 k-points, bands at 4 k-points): 18 s on 4 vCPUs (Intel Xeon).", "Our DFT code, r²SCAN DFPT Γ-point phonons, permittivity and Born charges with their ground state (12 atoms, 60 k-points, further k-points of its own for the field's response): 28 s on 16 vCPUs (AMD EPYC).", "pydefect, finite-size charge corrections, 44 runs: 2 to 3 s each on 4 vCPUs, summing to 1.8 min.", "Its runs, timed or not, include those on the perfect crystal, and any on an element, but not those behind its hull of competing phases."]}}